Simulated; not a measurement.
{"formula": "CsCu2TcBr8", "space_group": "C2/m", "property": "refractive index and optical absorption", "method": {"name": "r²SCAN+rVV10 by independent particles, moved to HSE06's gap, without excitons, local fields, phonons or spin–orbit coupling", "program": "dft", "known_error": "Our tests don't cover a spectrum that fails its checks."}, "notes": ["The remaining notes are on the crystal's structure and ground state.", "r²SCAN binds monovalent Cu in halides too weakly against divalent Cu and the metal, by 0.3 to 0.5 eV for each Cu atom in our tests against measurement. So it makes the real CuCl, CuBr and CuI unstable, and halides with less Cu too stable.", "Without a U, the gap in r²SCAN+rVV10 of a compound with moments on an open d shell can be several times too narrow.", "r²SCAN+rVV10 can choose the wrong magnetic order, or give one to a crystal that really has none."], "caution": "Some of these results are doubtful; see the notes after them.", "structure": {"cell": {"a": 10.509, "b": 7.17, "c": 9.779, "beta": 100.55}, "sites": [["Cs", "2a", 0, 0, 0], ["Cu", "4i", 0.3725, 0, 0.7036], ["Tc", "2c", 0, 0, 0.5], ["Br", "4i", 0.2362, 0, 0.4832], ["Br", "4i", 0.3357, 0, 0.9274], ["Br", "8j", 0.037, 0.247, 0.6869]], "relaxed_in": "r²SCAN+rVV10", "starting_structure": "a calculated one from the Alexandria database"}, "values": {"refractive_index_at_589_nm": null, "onset_of_direct_absorption_at_1_per_μm_eV": null}, "ground_state": {"method": "r²SCAN+rVV10", "program": "dft", "energy_above_hull_meV_per_atom": 78, "magnetic_order": "antiferromagnetic"}, "notes_on_the_results": {"notes": ["The unshifted direct gap is under 0.15 eV. The dipoles grow as one over that gap, and a shift doesn't shrink them, so the absorption near the edge can be far too high. So none of the figures in these notes is given as a value.", "Optical spectrum by independent particles, in the DFT code with r²SCAN+rVV10, without excitons, local fields, phonons or spin–orbit coupling. Every transition is moved up by 0.27 eV, which makes the least direct gap 0.32 eV, as in HSE06. That is also its band gap.", "The transition across r²SCAN+rVV10's least direct gap is weak: its Kane energy 2|p|²/m is 0.02 eV, as a mean over polarisations. No transition at that point up to 3.0 eV higher has a mean Kane energy of 1 eV.", "Averaged over polarisations, absorption reaches 1 per μm (10⁴ cm⁻¹) at 0.32 eV, which is at the band gap of 0.32 eV, and 10 per μm at 0.44 eV. At 589 nm (2.10 eV) it is 12 per μm.", "Some polarisation reaches 1 per μm at 0.32 eV, and at 0.50 eV all of them do, a spread of 0.18 eV. The first polarisation lies at 25° from c and the last at 29° from a, 58° apart.", "Up to 7 eV, the mean ε₂, smoothed by 0.1 eV, has 6 peaks, of which the lowest in energy and the most prominent are 16 at 0.5 eV, 4.6 at 1.7 eV, 3.4 at 3.2 eV and 2.7 at 6.1 eV.", "With the ions held, the mean permittivity is 13.46 in the static limit, for a long-wave index of 3.67 and a birefringence of 2.080. At 589 nm the mean refractive index is 2.09 (1.94 at 20° from b, 1.98 at 31° from c and 2.35 at 18° from a), with a birefringence of 0.415. That photon's energy lies above the direct gap, so the index there is the real part of a complex one, and can change fast with the wavelength. The mean index rises by 0.1711 from 656 to 486 nm, for an Abbe number of 6.4, which doesn't count, since the crystal absorbs at or near those wavelengths.", "Sunlight (AM1.5G) offers 68.7 mA/cm² above the band gap of 0.32 eV, of which a film 500 nm thick on a mirror, with no reflection at its front, absorbs 65.7. With only the radiative loss of a perfect absorber with that gap, the film's efficiency would be 5.7%.", "The shift exceeds the gap that it corrects, so the strength of the absorption near the edge is uncertain. In a magnet one shift for all transitions is crude, and those within an ion's own shell, which colour many such crystals, are missing."]}, "run_times": {"this_property": ["HSE06 single point with band energies, 3 runs (24 atoms, 12 k-points, spin-polarised): from 87 s to 1.7 min (both of those: bands at 5 k-points) on 32 vCPUs (Intel Xeon), summing to 4.8 min.", "PBEsol+U single point, 6 runs (24 atoms, 6 k-points, spin-polarised): 17 to 30 s each on 4 vCPUs (Intel Xeon), summing to 2.3 min.", "PBEsol+U search for the lowest filling of the orbitals (24 atoms, 6 k-points, spin-polarised, light settings): 46 s on 4 vCPUs (Intel Xeon).", "r²SCAN+rVV10 single point with independent-particle optics (24 atoms, 128 k-points, 255 bands, k·p interpolation between the k-points, spin-polarised): 5.9 min on 16 vCPUs (Intel Xeon).", "r²SCAN+rVV10 single point with independent-particle optics (24 atoms, 128 k-points, 1 k-point for the optics, 41 empty bands, spin-polarised): 2.8 min on 16 vCPUs (Intel Xeon).", "Together these used 5.1 vCPU-hours."]}}